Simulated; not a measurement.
{"formula": "WCo3", "space_group": "P6_3/mmc", "property": "dilute substitutional solute", "of": {"solute": "V"}, "method": {"name": "r²SCAN supercell, relaxed in a fixed cell and corrected for its strain", "program": "dft", "known_error": "In pure non-magnetic metals, plain r²SCAN missed 22 measured heats of solution by 0.13 eV on average and up to 0.5, 32 changes of volume by 0.6 Å³ and up to 3.8, with transition metals' the worst, and 18 bindings with a vacancy by 0.07 eV and up to 0.2, and all three heats at saturation were 0.3 to 0.7 eV too high; no compound was checked; no magnet was checked in this functional."}, "notes": ["Those differ slightly, which adds to the error of any difference between the runs, and can by itself fail a check.", "One atom of V took the place of one of W or Co in an antiferromagnetic supercell of 64 atoms that repeats every 9.7 Å, and the atoms were relaxed in the fixed cell. Each of three unlike sites was calculated.", "The values leave out spin–orbit coupling.", "The remaining notes are on the crystal's structure and ground state.", "r²SCAN puts the magnetic metals Cr, Fe and Co too low in energy beside many of their compounds, so one that has been made can seem unstable, most of all where that element is among its competing phases.", "A non-collinear magnetic order, of which none was calculated, may be lower.", "r²SCAN can give a metal moments that are too large, or that the real one lacks, and can choose the wrong order."], "caution": "The crystal's structure or ground state is in some doubt; see the notes after the results.", "structure": {"cell": {"a": 5.071, "c": 4.131}, "sites": [["W", "2c", "1/3", "2/3", 0.25], ["Co", "6h", 0.8373, 0.6746, 0.25]], "relaxed_in": "r²SCAN", "starting_structure": "a measured one from the Crystallography Open Database"}, "values": {"replaces": "W", "heat_of_solution_from_its_element_eV": -0.38, "chemical_potential_of_the_replaced_atom_for_that_heat_from_its_element_eV": 0.0, "heat_of_solution_at_saturation_eV": 0.07, "change_of_volume_Å3_per_solute_atom": -2.0, "solute_moment_μB": 0.3}, "ground_state": {"method": "r²SCAN", "program": "dft", "energy_above_hull_meV_per_atom": 88, "magnetic_order": "antiferromagnetic"}, "notes_on_the_results": {"notes": ["Its heat of solution on W is −0.38 eV, counted from bcc V (space group Im-3m), so dissolving it gives off heat. By these energies the host lies above a mixture of other phases, and so can't grow in equilibrium. The conditions that those would set stand in for its growth, with a chemical potential, counted from the element at 0 K, of 0.00 eV for W. The heat would be 0.45 eV on Co and 0.47 eV on Co. At saturation the heat on W is 0.07 eV, with chemical potentials, counted from the elements at 0 K, of −0.45 eV for V and 0.00 eV for W, in equilibrium with elemental W and solid VW₇ from OQMD. That heat depends on how stable solid VW₇ really is, for which only a predicted structure was used. The higher the heat at saturation, the less dissolves. The host lies 88 meV per atom above its competing phases of other formulas, and is taken as level with them for the chemical potentials, which is a convention: setting them by the host and some of those phases could move a heat by many times that much.", "With the V on W, relaxing moves the nearest atoms: 12 Co by 0.02 Å inwards. The V stays on the site, and as nearest neighbours has 12 Co at 2.51 to 2.54 Å. By the cell's stress and the host's bulk modulus, each atom of V would shrink the crystal by 2.0 Å³, or 17% of a mean atom's volume. The V has a moment of 0.32 μB. A real solute's may fluctuate or be screened, which this calculation can't show, and its size and heat depend on it. The cell has a net moment of 0.21 μB, against the solute's.", "On Co the V would change the volume by +3.4 Å³, has a moment of 0.68 μB, and has 8 Co at 2.43 to 2.68 Å and 4 W at 2.58 to 2.67 Å. On Co it would change the volume by +3.1 Å³, has a moment of 1.23 μB, and has 8 Co at 2.48 to 2.63 Å and 4 W at 2.61 to 2.64 Å.", "No site between the atoms was calculated. Each cell was relaxed again after the V had been pushed 0.3 Å off its place, so that no symmetry could hold it. That gained no more than 0.02 eV. A lower form may still have been missed. Zero-point motion and the entropy of vibrations are left out.", "The remaining notes are on the crystal's structure and ground state.", "In its magnetic order, a distortion strains the crystal by up to 0.6% and shifts atoms by up to 0.01 Å, which is averaged out in the structure that is given."]}, "run_times": {"this_property": ["Choice of a supercell: 3 s on 16 vCPUs (AMD EPYC).", "r²SCAN single point, 8 runs (spin-polarised): from 26 s (16 atoms, 864 k-points) to 2.6 min (64 atoms, 3×3×3 k-mesh) on 16 vCPUs (AMD EPYC), summing to 12 min.", "r²SCAN single point, 3 runs (64 atoms, 6×6×6 k-mesh, spin-polarised): 4.7 to 7.2 min each on 32 vCPUs (AMD EPYC), summing to 18 min.", "r²SCAN relaxation in a fixed cell, 9 runs (64 atoms, 3×3×3 k-mesh, spin-polarised): from 2.2 min (4 steps) to 9.6 min (7 steps) on 16 vCPUs (AMD EPYC), summing to 42 min.", "r²SCAN single point (64 atoms, 3×3×3 k-mesh, spin-polarised): 10 min on 16 vCPUs (AMD EPYC).", "Together these used 27 vCPU-hours.", "Its runs, timed or not, include those on the perfect crystal, but not any shared ones behind its elements' energies and its competing phases."]}}